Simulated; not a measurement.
{"formula": "HfTe2", "space_group": "P-3m1", "property": "dilute substitutional solute", "of": {"solute": "Ni"}, "method": {"name": "r²SCAN+rVV10 supercell, relaxed in a fixed cell and corrected for its strain", "program": "dft", "known_error": "In pure non-magnetic metals, plain r²SCAN missed 22 measured heats of solution by 0.13 eV on average and up to 0.5, 32 changes of volume by 0.6 Å³ and up to 3.8, with transition metals' the worst, and 18 bindings with a vacancy by 0.07 eV and up to 0.2, and all three heats at saturation were 0.3 to 0.7 eV too high; no compound was checked."}, "notes": ["One atom of Ni took the place of one of Hf or Te in a supercell of 54 atoms that repeats every 11.9 Å, and the atoms were relaxed in the fixed cell. Each of two unlike sites was calculated.", "The values leave out spin–orbit coupling."], "structure": {"cell": {"a": 3.977, "c": 6.758}, "sites": [["Hf", "1a", 0, 0, 0], ["Te", "2d", "1/3", "2/3", 0.2579]], "relaxed_in": "r²SCAN+rVV10", "starting_structure": "a calculated one from the Materials Project"}, "values": {"replaces": "Hf", "heat_of_solution_from_its_element_eV": 0.52, "chemical_potential_of_the_replaced_atom_for_that_heat_from_its_element_eV": -2.89, "heat_of_solution_at_saturation_eV": 1.2, "change_of_volume_Å3_per_solute_atom": -7.5, "solute_moment_μB": 0.8}, "ground_state": {"method": "r²SCAN+rVV10", "program": "dft", "energy_above_hull_meV_per_atom": 0, "magnetic_order": "none"}, "notes_on_the_results": {"notes": ["Its heat of solution on Hf is 0.52 eV, counted from ferromagnetic fcc Ni (space group Fm-3m). That is for the growth of the host that favours the solute most, with a chemical potential, counted from the element at 0 K, of −2.89 eV for Hf, in equilibrium with solid HfTe₅ from the Materials Project. The heat would be 1.90 eV on Te, in the growth that favours each. So those differences needn't be site preferences. The Ni prefers the site of Hf to that of Te by 2.64 eV where the host is grown poorest in Hf, and the site of Te to that of Hf by 1.13 eV where it is poorest in Te. At saturation the heat on Hf is 1.20 eV, with chemical potentials, counted from the elements at 0 K, of −0.73 eV for Ni and −2.94 eV for Hf, in equilibrium with solid NiTe₂ from the Materials Project. The higher the heat at saturation, the less dissolves.", "With the Ni on Hf, relaxing moves the nearest atoms: 6 Te by 0.16 Å inwards. The Ni stays on the site, and as nearest neighbours has 6 Te at 2.73 Å. By the cell's stress and the host's bulk modulus, each atom of Ni would shrink the crystal by 7.5 Å³, or 24% of a mean atom's volume. The Ni has a moment of 0.79 μB. A real solute's may fluctuate or be screened, which this calculation can't show, and its size and heat depend on it. The cell has a net moment of 0.90 μB, along the solute's.", "On Te the Ni would change the volume by −9.1 Å³, has next to no moment, and has 3 Hf at 2.59 Å.", "No site between the atoms was calculated. Each cell was relaxed again after the Ni had been pushed 0.3 Å off its place, so that no symmetry could hold it. That gained no more than 0.02 eV. A lower form may still have been missed. Zero-point motion and the entropy of vibrations are left out.", "The remaining notes are on the crystal's structure and ground state.", "Spin–orbit coupling takes the ground state's density of states at the Fermi level from 0.12 to 0.21 per eV per atom."]}, "run_times": {"this_property": ["Choice of a supercell: 3 s on 16 vCPUs (Intel Xeon).", "r²SCAN+rVV10 single point (3 atoms, 2,250 k-points): 9 s on 4 vCPUs (AMD EPYC 9R45).", "r²SCAN+rVV10 single point, 2 runs (3 atoms, 2,250 k-points): 16 s each on 4 vCPUs (AMD EPYC).", "r²SCAN+rVV10 single point, 4 runs (54 atoms): from 62 s (18 k-points, spin-polarised) to 4.0 min (5×5×5 k-mesh, spin-polarised) on 16 vCPUs (AMD EPYC), summing to 9.8 min.", "r²SCAN+rVV10 relaxation in a fixed cell, 9 runs (54 atoms, 18 k-points): from 27 s (4 steps) to 7.1 min (spin-polarised, 6 steps) on 16 vCPUs (AMD EPYC), summing to 23 min.", "Together these used 8.9 vCPU-hours.", "Its runs, timed or not, include those on the perfect crystal, but not any shared ones behind its elements' energies and its competing phases."]}}